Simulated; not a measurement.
{"formula": "RbTlCuBr6", "space_group": "P1", "property": "relaxed structure and formation energy", "method": {"name": "r²SCAN+U+rVV10 (U = 3 eV on Cu)", "program": "dft", "known_error": "On oxides, oxysalts and halides of mono- and divalent Cu in our tests, each left out of the fit of its elements' energies, it missed measured formation enthalpies by 0.02 eV per atom on average. Its competing phases and elements may have used any of our builds. Put on one zero, their energies agreed within 0.13 meV per atom in nine of ten, but about one magnetic run in fifty ended in another state."}, "notes": ["A learned potential took the relaxation's first steps, and DFT finished it. No distortion of lower symmetry was looked for, except any that an order of spins or orbitals brings, so the crystal may be unstable against one.", "The values with spin–orbit coupling rest on a further run, with no atom moved and the spins started along c. All the others leave it out.", "The hull is built from a list of measured and predicted phases of these elements, in the same method. Most of those were relaxed by a learned potential and then loosely by DFT, which in a few left the potential's cell as it was.", "The energies of the metals with a U, and of O₂, F₂ and Cl₂, each have a shift that is fitted to measured formation enthalpies.", "A label such as Br1 counts that element's sites, in the structure's order.", "The formation energy is relative to bcc Rb, hcp Tl, Cu's fitted energy and solid Br₂.", "Our list of phases has no other structure of this formula, so none was compared.", "Its gap is called direct or indirect in the zone of the magnetic cell, which is twice as large as the crystal's primitive cell and folds its bands.", "In our tests on five chlorides and bromides, the gap in r²SCAN with a U was up to 1.5 eV too narrow.", "r²SCAN+U+rVV10 can choose the wrong magnetic order, or give one to a crystal that really has none.", "Where Cu is beyond divalent, the gap and the moments can be false: r²SCAN with a U gave both to LaCuO₃, whose films are paramagnetic metals (Wang et al., arXiv:2504.07369, 2025)."], "caution": "Some of these results are doubtful; see the notes after them.", "values": {"formation_energy_eV_per_atom": -0.827, "energy_above_hull_meV_per_atom": 47, "band_gap_eV": 0.98, "gap_is_direct": false, "least_direct_gap_eV": 1.06, "density_g_per_cm3": 4.67, "volume_Å3_per_atom": 32.93, "magnetic_order": "antiferromagnetic", "kind_of_order_is_decided_in_this_method": true, "net_moment_μB_per_formula_unit": 0.0, "formation_energy_with_spin_orbit_eV_per_atom": -0.818, "band_gap_with_spin_orbit_eV": 0.95, "dimensions_of_bonding": 3, "is_polar": true, "nearest_neighbours_Å": {"Cu–Br": 2.44, "Tl–Br": 2.62, "Rb–Br": 3.34}, "neighbours": {"Rb": "8 Br at 3.34 to 3.99 Å [1 more Br at 4.56 Å]", "Tl": "6 Br at 2.62 to 2.85 Å [TlBr₆ octahedron, angles 77 to 108°]", "Cu": "5 Br at 2.44 to 2.67 Å [CuBr₅ trigonal bipyramid]", "Br1, Br2, Br3 and Br5": "1 Cu at 2.44 to 2.47 Å, 1 Tl at 2.77 to 2.85 Å (Cu–Br–Tl 95 to 120°) and 1 Rb at 3.34 to 3.40 Å", "Br4": "1 Tl at 2.62 Å and 2 Rb at 3.61 and 3.77 Å", "Br6": "1 Cu at 2.67 Å, 1 Tl at 2.72 Å (Cu–Br–Tl 93°) and 2 Rb at 3.54 and 3.99 Å"}, "shortest_distances_of_other_pairs_Å": {"Tl–Cu": 3.91}, "lowest_mixture_of_other_formulas": [{"formula": "Rb3Tl2Br9", "space_group": "P2_1/c", "share_of_atoms": 0.518, "formation_energy_eV_per_atom": -1.229, "structure_is_by_analogy": true}, {"formula": "CuBr2", "space_group": "C2/m", "share_of_atoms": 0.333, "formation_energy_eV_per_atom": -0.451, "structure_is_from": "the Materials Project"}, {"formula": "TlBr3", "space_group": "C2/m", "share_of_atoms": 0.148, "formation_energy_eV_per_atom": -0.577, "structure_is_by_analogy": true}], "energy_above_that_mixture_meV_per_atom": 47}, "structure": {"cell": {"a": 6.715, "b": 6.747, "c": 7.082, "alpha": 94.94, "beta": 98.42, "gamma": 109.32}, "sites": [["Rb", "1a", 0, 0, 0], ["Tl", "1a", 0.5999, 0.3683, 0.4954], ["Cu", "1a", 0.2175, 0.6868, 0.5618], ["Br", "1a", 0.2716, 0.4698, 0.289], ["Br", "1a", 0.3427, 0.0638, 0.6933], ["Br", "1a", 0.5174, 0.6449, 0.7736], ["Br", "1a", 0.5715, 0.073, 0.2174], ["Br", "1a", 0.8986, 0.7172, 0.3703], ["Br", "1a", 0.9593, 0.4278, 0.7592]], "relaxed_in": "r²SCAN+U+rVV10 (U = 3 eV on Cu)", "before_relaxation": {"source": "a calculated one from the Alexandria database", "space_group": "P1", "cell": {"a": 6.831, "b": 7.031, "c": 7.6, "alpha": 92.02, "beta": 98.43, "gamma": 111.71}, "sites": [["Rb", "1a", 0, 0, 0], ["Tl", "1a", 0.6042, 0.3409, 0.4906], ["Cu", "1a", 0.2382, 0.6651, 0.5437], ["Br", "1a", 0.2819, 0.4494, 0.2991], ["Br", "1a", 0.3482, 0.0183, 0.6876], ["Br", "1a", 0.5337, 0.6178, 0.7407], ["Br", "1a", 0.5632, 0.0699, 0.2204], ["Br", "1a", 0.9234, 0.689, 0.357], ["Br", "1a", 0.9631, 0.3934, 0.7311]]}}, "notes_on_the_results": {"notes": ["Through its 6 Br, Tl shares edges with 2 Cu, and a corner with 1 Cu. Through its 5 Br, Cu shares edges with 2 Tl, and a corner with 1 Tl. That count leaves out Rb.", "Occupations of the d shells' natural orbitals, out of 1 for each spin, with U = 3 eV on Cu: Cu, majority 1.00 × 4, 0.99 and minority 1.00 × 3, 0.99, 0.57.", "The electrons with a U may settle in several states, and this is the lowest that a search found in this cell."]}, "run_times": {"relaxation_and_ground_state": ["The learned potential PET-MAD, first guess at the structure, which DFT may not use (9 atoms): 10 s on 4 vCPUs (AMD EPYC).", "r²SCAN+U+rVV10 single point, 25 runs (spin-polarised): from 8 s (9 atoms, 48 k-points, light settings) to 49 s (9 atoms, 144 k-points) on 16 vCPUs, summing to 8.4 min.", "r²SCAN+U+rVV10 single point (9 atoms, 48 k-points, light settings): 19 s on 4 vCPUs (Intel Xeon).", "r²SCAN+U+rVV10 search for the lowest filling of the orbitals, 2 runs (spin-polarised, light settings): 33 s (9 atoms, 8 k-points) and 63 s (18 atoms, 4 k-points) on 4 vCPUs (Intel Xeon).", "r²SCAN+U+rVV10 relaxation, 2 runs (9 atoms, 64 k-points, spin-polarised): 22 s (2 steps) and 95 s (12 steps) on 16 vCPUs (Intel Xeon).", "r²SCAN+U+rVV10 single point with band energies, 3 runs (18 atoms, spin-polarised): from 23 s (24 k-points, bands at 11 k-points) to 3.0 min (72 k-points, bands at 144 k-points) on 16 vCPUs (Intel Xeon), summing to 4.3 min.", "r²SCAN+U+rVV10+SOC single point with band energies (18 atoms, 24 k-points, bands at 11 k-points): 56 s on 16 vCPUs (Intel Xeon).", "Together these used 4.3 vCPU-hours."]}}